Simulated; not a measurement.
{"title": "Selective deposition: the packing of a layer of IiPr [1,3-diisopropylimidazol-2-ylidene] on amorphous SiO₂ with 4.1 OH per nm²", "series": [{"series": "Selective deposition: a layer of IiPr [1,3-diisopropylimidazol-2-ylidene] on each surface", "what_changes": "the surface"}, {"series": "Selective deposition: a layer of each inhibitor on amorphous SiO₂ with 4.1 OH per nm²", "what_changes": "the inhibitor"}], "layer": "a layer of C₉H₁₇N₂ from IiPr, in place of some of the face's H", "equation": "IiPr + H* → C₉H₁₇N₂*", "notation": "A star marks what is bound to the surface.", "method": {"slab": "The slab was cut from a glass that the learned potential PET-MAD-S 1.6 quenched from the melt, and that r²SCAN+rVV10 relaxed to zero stress. Its lower part is held, and the cut bonds there are capped with H or OH. That potential chose which silanols to condense, and annealed the top, and r²SCAN+rVV10 then chose among several forms. For this record DFT relaxed all but the 34 held atoms of the slab's 101 (Si₂₉H₁₂O₆₀), in a periodic cell of 12.05 by 12.04 Å at 91° (1.45 nm²) that is 30 Å high.", "dft": "Plane-wave PAW DFT, with a cutoff of 540 eV (around which the plane waves fade out), the Γ point alone, Gaussian smearing of 0.01 eV and a dipole correction. Each gas is one molecule in a box, at the same cutoff. Structures were converged on r²SCAN+rVV10's own forces, nearly always to 0.04 eV/Å, and to 0.1 unless a doubt says otherwise, by our optimiser, in which a learned potential only chooses the next point. Each energy is then a single point with a search for lower electronic states, magnetic ones included. The values in HSE06-D3(BJ), optB88-vdW, rev-vdW-DF2 and ωB97M-V are such single points on r²SCAN+rVV10's structures, and not those methods' own minima or saddles.", "form": "Its form is the product of a first reaction on the clean face: protonation of its carbene by the face's O–H. Our rule on r²SCAN+rVV10's rates picked it as the likeliest to last, of the forms that were calculated.", "search": "Molecules were added one at a time, from 177 starts in all, which the potential PET-MAD (PET-MAD-S 1.6, learned from r²SCAN without spin), with D3(BJ) added, relaxed and ranked. In that search each took the lowest site that was left, and the earlier ones kept theirs, though DFT may have preferred other sites at each coverage. The best were also annealed from 450 K with a second learned potential. At each listed coverage DFT took a few steps from the best few of each search, and relaxed the lowest. A lower packing may exist."}, "known_errors": ["This method's transition states missed our check against measurements: r²SCAN+rVV10 put 18 of 19, mostly of small molecules on silicon and metals, lower against the gas than experiments do, and was off by 0.38 eV on average (76% of their mean size, or 3.7 decades in a rate at 250 °C), and rev-vdW-DF2 by 0.30 eV (59%). A second check judged r²SCAN+rVV10's mean errors by pass marks that we fixed beforehand. Its measurements are mostly of small molecules, and its desorptions mostly of weakly bound ones, near 200 K. The 55 free-energy barriers to desorption from metals were 22% off, mostly too high, which passes, but is no better than guessing one value for all (rev-vdW-DF2 was 30% off, mostly too low, and misses). Without Au and Ag r²SCAN+rVV10's error is 32%, which would miss. The 31 on bare oxides and graphite were 18% off, which passes (rev-vdW-DF2 was 29% off, and misses). The 20 prefactors of desorption were 1.5 decades off, mostly too high, which only just passes, but is no better than guessing one value for all. The 16 free-energy barriers to a first reaction on metals were 26% off, mostly too low, which misses (rev-vdW-DF2 was 26% off, mostly too low, and misses). The 14 free-energy barriers to a layer's decomposition on metals were 51% off, mostly too high, which misses, and is no better than guessing one value for all (rev-vdW-DF2 was 50% off, and misses). The worst was four times too high, in a perfect layer that left its fragments no free site, and 3 more layers gave no value. The 10 chances that a precursor reacts at a collision were 4.2 decades off, too high in 8, which misses, and is no better than guessing one value for all (rev-vdW-DF2 was 4.0 decades off, too high in 8, and misses). About half of those references are our estimates from the dose that saturates a face, whereas the calculation is for its best site. The 12 chances that H₂ or CH₄ reacts at a collision with a metal were 1.6 decades off, too high in 12, which passes (rev-vdW-DF2 was 1.0 decades off, too high in 10, and passes). The 43 full layers' densities were 27% off, which misses. On metals the outcome was right for 42 of 43 molecules that react on heating, and 18 of 27 that leave whole, which misses. Another 5 of its slowest cases hadn't ended. No rate was checked for a precursor of Mo, Ru or Hf, on a native oxide, or for any precursor on a layer.", "Of 30 random early layers that were searched again, twice as hard and from another seed, 28 (nine on conductors) were compared in r²SCAN+rVV10, as the other two had since been given another form. The full layer's count changed in 10 (36%), by one molecule in seven and by two in three, so its density is rough. At the same coverage the mean energy of adding moved by 0.05 eV on average (4% of its mean size), either way. The first molecule's moved by over 0.1 eV in five, and by 0.69 eV (32%) at most.", "This is one patch of 1.5 nm² of one glass, whose sites differ from each other and from other patches'. It has strained small rings, and hollows about 5 Å deep.", "Every molecule takes one form, that of the first on the clean face, and counts only if it lies about as close to the face as that. Later reactions, such as further bonds to the face or cross-links, are left out, as are the barriers to adding each molecule. The cell holds a whole number of molecules, so the density comes in steps of 0.69 per nm². A real layer has disorder and gaps that so small a cell can't show.", "Energies are electronic ones, extrapolated to no smearing, with no zero-point, thermal or entropy terms and no spin–orbit coupling. They hold for this slab and coverage, and the slab's size wasn't varied for this case.", "These are calculated steps on ideal slabs, and no forecast of whether or where a film grows, even where the methods agree. A rule that we built on such steps called 22 of 50 published cases of selective deposition rightly (44%), where always saying “no selectivity” gets 25.", "The SiO₂ slab isn't in its lowest form. The values here count from the slab as it was prepared, unless they say otherwise."], "doubts": ["Some of these results are doubtful; see the notes after them."], "coverages": {"about": "An energy of adding is the equation's, for each molecule that was added since the row before, and is negative where that is favourable. Heights are those of each molecule's top atom above the clean face's four highest heavy atoms. The hidden share and the widest opening (a circle's diameter) are of the molecules' van der Waals spheres, seen from straight above. The spacing is the mean distance to the nearest molecule's foot. Charges are Bader's, for each molecule's largest fragment. All but the energies are r²SCAN+rVV10's.", "in_order": [{"molecules": 0, "per_nm2": 0.0, "protons_on_the_face": {"O–H": 6}, "dipole_e_Å": -0.49, "levels_from_the_vacuum_eV": {"highest_filled": -8.16, "lowest_empty": -1.93}}, {"molecules": 1, "per_nm2": 0.7, "is": "the full layer", "energy_of_adding_eV": {"r²SCAN+rVV10": -2.48, "rev-vdW-DF2": -2.45, "optB88-vdW": -2.82, "HSE06-D3(BJ)": -2.54, "ωB97M-V": -2.44}, "bonds_to_the_face": "none", "heights_Å": [3.5], "spacing_Å": 12.0, "hidden_share": 0.36, "widest_opening_Å": 8.3, "charge_e": 0.94, "protons_on_the_face": {"O–H": 5}, "dipole_e_Å": 0.16, "levels_from_the_vacuum_eV": {"highest_filled": -6.34, "lowest_empty": -1.49}}, {"molecules": 2, "per_nm2": 1.4, "is": "one more than the full layer", "bonds_to_the_face": "none", "heights_Å": [3.0, 4.1], "spacing_Å": 6.8, "hidden_share": 0.77, "widest_opening_Å": 3.3, "charge_e": 0.88, "protons_on_the_face": {"O–H": 4}, "dipole_e_Å": 0.89, "levels_from_the_vacuum_eV": {"highest_filled": -5.23, "lowest_empty": -0.71}}]}, "full_layer": {"criterion": "By our own criterion the layer is full once further molecules would each gain over 0.6 eV less than the first, on average. That includes 0.1 eV, as its first molecule lies deeper than in the separate calculation on the clean face. The rest is the least limit that we use.", "molecules": 1, "per_nm2": 0.7, "count_by_each_method_among_the_listed_coverages": {"r²SCAN+rVV10": 1, "rev-vdW-DF2": 1, "optB88-vdW": 1, "HSE06-D3(BJ)": 1, "ωB97M-V": 1}}, "values": [{"quantity": "the energy of adding the first molecule", "eV": {"r²SCAN+rVV10": -2.48, "rev-vdW-DF2": -2.45, "optB88-vdW": -2.82, "HSE06-D3(BJ)": -2.54, "ωB97M-V": -2.44}, "agreement": "The slab's 5 methods with dispersion agree on the sign, and span 0.38 eV, or 15% of r²SCAN+rVV10's value."}], "structure": {"about": "The full layer as r²SCAN+rVV10 relaxed it, in Å, without the hydrogens on carbon. The vacuum lies along +z.", "cell_in_the_plane": [[12.05, 0.0], [-0.18, 12.04]], "molecules": ["C 3.81 3.04 16.24; C 3.47 4.20 15.33; C 4.47 4.37 14.20; N 3.38 5.45 16.12; C 4.35 6.36 16.26; N 3.90 7.34 17.05; C 4.73 8.50 17.46; C 3.86 9.61 18.02; C 5.80 8.04 18.43; C 2.61 7.04 17.43; C 2.29 5.85 16.84"]}, "notes_on_the_results": {"doubts": ["The layer that we call full hides 36% of the face, not counting the face's own groups, and has an opening 8.3 Å wide. One more molecule can be added, and only our criterion on its energy stops the layer there."]}, "run_times": ["search for a layer's packing with the learned potential PET-MAD and D3(BJ), 3 runs (129 to 185 atoms): 575 to 737 s each on 32 vCPUs (AMD EPYC).", "r²SCAN+rVV10 relaxation, with the learned potential PET-MAD choosing the steps, 2 runs (101 atoms): 21 to 99 s each on 16 vCPUs (AMD EPYC).", "r²SCAN+rVV10 single point, with a search for lower electronic states, 4 runs (101 to 155 atoms): 80 to 201 s each on 16 vCPUs (Intel Xeon).", "anneals by molecular dynamics, and relaxations with a learned potential, and not DFT, 2 runs (128 to 155 atoms): 104 to 122 s each on one shared H100.", "r²SCAN+rVV10 start of a relaxation, with the learned potential PET-MAD choosing the steps, 10 runs (128 to 155 atoms): 47 to 269 s each on 16 vCPUs (AMD EPYC, Intel Xeon).", "r²SCAN+rVV10 relaxation of a molecule in the DFT code, with the learned potential PET-MAD choosing the steps (27 atoms): 130 s on 8 vCPUs (Intel Xeon).", "r²SCAN+rVV10 single point of a molecule in the DFT code, with a search for lower electronic states (27 atoms): 140 s on 8 vCPUs (Intel Xeon).", "rev-vdW-DF2 single point, with a search for lower electronic states, 4 runs (101 to 155 atoms): 30 to 52 s each on 16 vCPUs (AMD EPYC).", "optB88-vdW single point, with a search for lower electronic states, 4 runs (101 to 155 atoms): 57 to 131 s each on 16 vCPUs (AMD EPYC, Intel Xeon).", "HSE06-D3(BJ) single point, with a search for lower electronic states (101 atoms): 19 s on one H200.", "ωB97M-V single point, with a search for lower electronic states (101 atoms): 29 s on one H200.", "HSE06-D3(BJ) single point, with a search for lower electronic states, 3 runs (101 to 155 atoms): 170 to 574 s each on 16 vCPUs (AMD EPYC, Intel Xeon).", "ωB97M-V single point, with a search for lower electronic states, 3 runs (101 to 155 atoms): 449 to 946 s each on 16 vCPUs (AMD EPYC, Intel Xeon).", "rev-vdW-DF2 single point of a molecule in the DFT code, with a search for lower electronic states (27 atoms): 81 s on 8 vCPUs (Intel Xeon).", "optB88-vdW single point of a molecule in the DFT code, with a search for lower electronic states (27 atoms): 83 s on 8 vCPUs (Intel Xeon).", "HSE06-D3(BJ) single point of a molecule in the DFT code, with a search for lower electronic states (27 atoms): 42 s on 16 vCPUs (AMD EPYC).", "ωB97M-V single point of a molecule in the DFT code, with a search for lower electronic states (27 atoms): 147 s on 16 vCPUs (Intel Xeon)."]}